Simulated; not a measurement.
{"formula": "Bi2PuO4Te", "space_group": "P4/mmm", "property": "band gap", "method": {"name": "HSE06, without phonons or spin–orbit coupling", "program": "dft", "known_error": "In our tests HSE06 left no gap in two magnets that are measured to have one of about 1 eV or more."}, "notes": ["The calculation keeps the crystal's symmetry, so it could miss a gap that needs orbitals or charges to order, or atoms to pair.", "The remaining notes are on the crystal's structure and ground state.", "A partly filled 5f shell has several states in r²SCAN, and a calculation can end in one that is up to 0.1 eV per atom above the lowest, with another gap and another ranking of the magnetic orders.", "r²SCAN can give a metal moments that are too large, or that the real one lacks, and can choose the wrong order."], "caution": "The crystal's structure or ground state is in some doubt; see the notes after the results.", "structure": {"cell": {"a": 3.901, "c": 9.328}, "sites": [["Bi", "2g", 0, 0, 0.2788], ["Pu", "1c", 0.5, 0.5, 0], ["O", "4i", 0, 0.5, 0.1458], ["Te", "1d", 0.5, 0.5, 0.5]], "relaxed_in": "r²SCAN", "starting_structure": "a calculated one from the Alexandria database"}, "values": {"band_gap_eV": 0.0}, "ground_state": {"method": "r²SCAN", "program": "dft", "energy_above_hull_meV_per_atom": 26, "band_gap_eV": 0.0, "band_gap_with_spin_orbit_eV": 0.0, "magnetic_order": "ferromagnetic", "kind_of_order_is_decided_in_this_method": false}, "notes_on_the_results": {"notes": ["The valence and conduction bands overlap, by at least 0.21 eV.", "It isn't counted as a half-metal in HSE06: the minority spin has a gap of 0.36 eV, but the Fermi level lies at or beyond its lower edge.", "The remaining notes are on the crystal's structure and ground state.", "The ground state's moments on plutonium are the spins alone, without the orbital moments that spin–orbit coupling brings. The real moments on plutonium, and their order, may be quite different, or they may vanish.", "The magnetic order is undecided, since the lowest states are too close to rank with confidence.", "A distortion to a lower symmetry strains the crystal by up to 0.3% and shifts atoms by up to 0.02 Å, which is averaged out in the structure that is given.", "r²SCAN puts the filled 5f levels of plutonium too high and the empty ones too low, which can close a gap, and then makes its magnetic order unreliable. Such salts are usually insulators, so the real crystal may well have a gap."]}, "run_times": {"this_property": ["HSE06 single point with band energies, 2 runs (8 atoms, 147 k-points, bands at 11 k-points, spin-polarised): 5.9 to 16 min each on 16 vCPUs.", "PBEsol+U single point, 4 runs (8 atoms, 18 k-points, spin-polarised): 8 to 19 s each on 4 vCPUs (Intel Xeon), summing to 54 s.", "PBEsol+U search for the lowest filling of the orbitals (8 atoms, 18 k-points, spin-polarised, light settings): 50 s on 4 vCPUs (Intel Xeon).", "Together these used 6.1 vCPU-hours."]}}